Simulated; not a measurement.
{"formula": "Sm2Mo2C3", "space_group": "C2/m", "property": "electric field gradients and quadrupole couplings", "method": {"name": "r²SCAN", "program": "our DFT code", "known_error": "In our tests on 74 crystals, 83 quadrupole couplings of various elements lay typically 10% from the measured ones, and within 25% four times in five, though small ones can be far off."}, "notes": ["The gradients are for atoms at rest. Vzz is the tensor's principal value of largest size. A coupling is the size of eQVzz/h, for the isotope's tabulated quadrupole moment Q (Stone, IAEA, INDC(NDS)-0833, 2021). A site's number counts its element's sites in the structure's order.", "In our tests on five metals of lanthanides with 4f in the core, each relaxed in both codes, our DFT code's and VASP's gradients at atoms other than the lanthanide and Pt differed by up to a quarter, and small ones and their asymmetries by more.", "Any hyperfine field from the 4f moments of Sm is left out.", "The remaining notes are on the crystal's structure and ground state.", "Sm is calculated as trivalent, with its 4f electrons held in the core, so their moment and levels are left out. Its PAW file is pslibrary's, regenerated with an added f projector that was set by agreement with VASP."], "caution": "Some of these results are doubtful; see the notes after them.", "structure": {"cell": {"a": 11.33, "b": 3.457, "c": 5.809, "beta": 106.23}, "sites": [["Sm", "4i", 0.3895, 0, 0.6761], ["Mo", "4i", 0.1528, 0, 0.8837], ["C", "2a", 0, 0, 0], ["C", "4i", 0.2764, 0, 0.233]], "relaxed_in": "r²SCAN", "starting_structure": "a calculated one from the Materials Project"}, "values": {"sites": {"Sm": {"Vzz_1e21_V_per_m2": null}, "Mo": {"Vzz_1e21_V_per_m2": -5.18, "asymmetry": 0.08, "Vzz_axis": "at 16° to its shortest bond (to C)", "isotope": "95Mo", "quadrupole_coupling_size_MHz": 2.76, "highest_NQR_line_MHz": 0.826}, "C1": {"Vzz_1e21_V_per_m2": -2.08, "asymmetry": 0.59}, "C2": {"Vzz_1e21_V_per_m2": 0.94, "asymmetry": 0.96}}}, "ground_state": {"method": "r²SCAN", "program": "our DFT code", "energy_above_hull_meV_per_atom": 12, "magnetic_order_without_4f_moments": "none"}, "notes_on_the_results": {"notes": ["In 10²¹ V/m², Vzz comes out as −13.2 (asymmetry 0.17) at Sm. That isn't given as a value, since the 4f electrons are frozen as a round shell, which leaves out their own gradient.", "By Löwdin's projections, Mo's d orbitals hold 5.01 electrons, and dxy + dx²−y² − (dxz + dyz)/2 − dz² is +0.07, with z along the axis of Vzz. These counts move charge from anions to cations, so they compare only between sites with like neighbours, and to about 0.03 electron. A positive imbalance makes Vzz more positive, but uneven p orbitals, which aren't counted, often outweigh it.", "At C1 and C2, a coarser mesh of k-points may change the gradient by up to a quarter, or by 0.04 × 10²¹ V/m² where it is small.", "Where the asymmetry is near 1, Vzz's sign and axis say little.", "The remaining notes are on the crystal's structure and ground state.", "The crystal lies 12 meV per atom above another structure of this formula, one from OQMD in space group C2/m too but with its atoms arranged differently."]}, "run_times": {"this_property": ["Our DFT code, r²SCAN single point with electric field gradients, 2 runs (7 atoms): 11 s (1,760 k-points) and 25 s (3,888 k-points) on 16 vCPUs (AMD EPYC).", "Our DFT code, r²SCAN single point (7 atoms, 972 k-points): 12 s on 16 vCPUs (AMD EPYC).", "Together these used 13 vCPU-minutes."]}}